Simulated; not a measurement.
{"series": "Responses to fields and strains: HfO2 with 2n Gd on cation sites and n anion vacancies, in a cell of 32 formula units, as a (001) film at +2% strain", "what_changes": "the number n", "about": "These values are gathered from the members' own records, and the series may have further members that aren't given here. A pair of members is compared in the methods that have both. The methods disagree on it if two put it in opposite orders, each by more than any stated margin, and it's otherwise too close to tell if one is within that margin. Signs are counted likewise. A percentage is null where the mean size is within the margin. Agreement between methods doesn't show that they're right.", "quantities": [{"quantity": "the polar phase's static permittivity normal to the film", "methods_and_checks": ["DFT, for one domain at 0 K, from structures that the learned potential PET-MAD proposed. Each functional has its own relaxations. Against measurements, the static permittivity of stress-free cells in r²SCAN+rVV10 had errors of −31 to +145% (8 values) in HfO2 and its alloys and −11 to +27% (6 values) in ZrO2 and its alloys."], "members": [{"member": "n = 0 (Hf32O64)", "r²SCAN+rVV10": 23.1, "r²SCAN": 24.3, "PBEsol": 24.2, "LDA": 22.4}, {"member": "n = 1 (Hf30Gd2O63)", "r²SCAN+rVV10": 24.4, "r²SCAN": 26.0, "PBEsol": 25.5, "LDA": 23.4}, {"member": "n = 2 (Hf28Gd4O62)", "r²SCAN+rVV10": 27.0, "PBEsol": 29.0, "LDA": 24.5}], "agreement": {"margin": 0.2, "all methods": {"on_each_member's_sign": {"agree": 3, "disagree": 0}, "on_each_pair's_order": {"agree": 3, "disagree": 0}}, "PBEsol against r²SCAN+rVV10": {"on_each_member's_sign": {"agree": 3, "disagree": 0}, "on_each_pair's_order": {"agree": 3, "disagree": 0}, "mean_difference": 1.4, "mean_absolute_difference_as_percent_of_the_mean_size": 5.6, "mean_absolute_difference_in_changes_between_members_as_percent_of_their_mean_size": 23.1}, "LDA against r²SCAN+rVV10": {"on_each_member's_sign": {"agree": 3, "disagree": 0}, "on_each_pair's_order": {"agree": 3, "disagree": 0}, "mean_difference": -1.4, "mean_absolute_difference_as_percent_of_the_mean_size": 5.6, "mean_absolute_difference_in_changes_between_members_as_percent_of_their_mean_size": 46.2}, "r²SCAN against r²SCAN+rVV10": {"on_each_member's_sign": {"agree": 2, "disagree": 0}, "on_each_pair's_order": {"agree": 1, "disagree": 0}, "mean_difference": 1.4, "mean_absolute_difference_as_percent_of_the_mean_size": 5.9, "mean_absolute_difference_in_changes_between_members_as_percent_of_their_mean_size": 30.8}}}, {"quantity": "the polar phase's e33, in C/m²", "methods_and_checks": ["DFT, for one domain at 0 K, from structures that the learned potential PET-MAD proposed. Each functional has its own relaxations. Signs are for an axis along the polarisation, as counted from the fluorite structure. This quantity wasn't checked against measurements in HfO2 or ZrO2."], "members": [{"member": "n = 0 (Hf32O64)", "r²SCAN+rVV10": -2.03, "r²SCAN": -2.03, "PBEsol": -1.98, "LDA": -2.03}, {"member": "n = 1 (Hf30Gd2O63)", "r²SCAN+rVV10": -2.04, "r²SCAN": -2.12, "PBEsol": -1.96, "LDA": -1.98}, {"member": "n = 2 (Hf28Gd4O62)", "PBEsol": -2.31, "LDA": -1.62}]}, {"quantity": "the polar phase's d33 with its plane clamped, in pm/V", "methods_and_checks": ["DFT, for one domain at 0 K, from structures that the learned potential PET-MAD proposed. Each functional has its own relaxations. Signs are for an axis along the polarisation, as counted from the fluorite structure. This quantity wasn't checked against measurements in HfO2 or ZrO2."], "members": [{"member": "n = 0 (Hf32O64)", "r²SCAN+rVV10": -5.47, "r²SCAN": -5.44, "PBEsol": -5.57, "LDA": -5.54}, {"member": "n = 1 (Hf30Gd2O63)", "r²SCAN+rVV10": -5.88, "r²SCAN": -6.26, "PBEsol": -5.88, "LDA": -5.7}, {"member": "n = 2 (Hf28Gd4O62)", "note": "Its own record lists a doubt. The polar phase's softest strain has a modulus of 34 GPa in r²SCAN+rVV10, 27 GPa in PBEsol and 58 GPa in LDA, so the constants d that involve it are uncertain.", "PBEsol": -11.13, "LDA": -4.61}]}, {"quantity": "the monoclinic phase's static permittivity normal to the film, with its long axis (when stress-free) in the film's plane and its twofold axis in the film's plane", "methods_and_checks": ["DFT, for one domain at 0 K, from structures that the learned potential PET-MAD proposed. Each functional has its own relaxations. Against measurements, the static permittivity of stress-free cells in r²SCAN+rVV10 had errors of −31 to +145% (8 values) in HfO2 and its alloys and −11 to +27% (6 values) in ZrO2 and its alloys."], "members": [{"member": "n = 0 (Hf32O64)", "r²SCAN+rVV10": 19.7, "r²SCAN": 20.2, "PBEsol": 20.9, "LDA": 20.0}, {"member": "n = 1 (Hf30Gd2O63)", "r²SCAN+rVV10": 19.3, "r²SCAN": 19.7, "PBEsol": 20.4, "LDA": 19.5}, {"member": "n = 2 (Hf28Gd4O62)", "r²SCAN+rVV10": 19.4, "r²SCAN": 19.9, "PBEsol": 20.5, "LDA": 19.5}], "agreement": {"margin": 0.2, "all methods": {"on_each_member's_sign": {"agree": 3, "disagree": 0}, "on_each_pair's_order": {"agree": 2, "disagree": 0, "too_close_to_tell": 1}}, "r²SCAN against r²SCAN+rVV10": {"on_each_member's_sign": {"agree": 3, "disagree": 0}, "on_each_pair's_order": {"agree": 2, "disagree": 0, "too_close_to_tell": 1}, "mean_difference": 0.467, "mean_absolute_difference_as_percent_of_the_mean_size": 2.4, "mean_absolute_difference_in_changes_between_members_as_percent_of_their_mean_size": 25.0}, "PBEsol against r²SCAN+rVV10": {"on_each_member's_sign": {"agree": 3, "disagree": 0}, "on_each_pair's_order": {"agree": 2, "disagree": 0, "too_close_to_tell": 1}, "mean_difference": 1.13, "mean_absolute_difference_as_percent_of_the_mean_size": 5.8, "mean_absolute_difference_in_changes_between_members_as_percent_of_their_mean_size": 25.0}, "LDA against r²SCAN+rVV10": {"on_each_member's_sign": {"agree": 3, "disagree": 0}, "on_each_pair's_order": {"agree": 2, "disagree": 0, "too_close_to_tell": 1}, "mean_difference": 0.2, "mean_absolute_difference_as_percent_of_the_mean_size": 1.0, "mean_absolute_difference_in_changes_between_members_as_percent_of_their_mean_size": 50.0}}}, {"quantity": "the tetragonal phase's static permittivity normal to the film, with its fourfold axis in the film's plane", "methods_and_checks": ["DFT, for one domain at 0 K, from structures that the learned potential PET-MAD proposed. Each functional has its own relaxations. Against measurements, the static permittivity of stress-free cells in r²SCAN+rVV10 had errors of −31 to +145% (8 values) in HfO2 and its alloys and −11 to +27% (6 values) in ZrO2 and its alloys."], "members": [{"member": "n = 1 (Hf30Gd2O63)", "note": "In every method the tetragonal cell has distorted with the cell's own period, and only 8 to 11% of the Hf and Zr that could have eight bonds keep them. That can halve its permittivity.", "r²SCAN+rVV10": 26.9, "r²SCAN": 27.5, "PBEsol": 27.9, "LDA": 27.0}, {"member": "n = 2 (Hf28Gd4O62)", "note": "In every method the tetragonal cell has distorted with the cell's own period, and only 0 to 5% of the Hf and Zr that could have eight bonds keep them. That can halve its permittivity.", "r²SCAN+rVV10": 26.1, "r²SCAN": 26.0, "PBEsol": 25.6, "LDA": 24.7}], "agreement": {"margin": 0.3, "all methods": {"on_each_member's_sign": {"agree": 2, "disagree": 0}, "on_each_pair's_order": {"agree": 1, "disagree": 0}}, "r²SCAN against r²SCAN+rVV10": {"on_each_member's_sign": {"agree": 2, "disagree": 0}, "on_each_pair's_order": {"agree": 1, "disagree": 0}, "mean_difference": 0.25, "mean_absolute_difference_as_percent_of_the_mean_size": 1.3, "mean_absolute_difference_in_changes_between_members_as_percent_of_their_mean_size": 87.5}, "PBEsol against r²SCAN+rVV10": {"on_each_member's_sign": {"agree": 2, "disagree": 0}, "on_each_pair's_order": {"agree": 1, "disagree": 0}, "mean_difference": 0.25, "mean_absolute_difference_as_percent_of_the_mean_size": 2.8, "mean_absolute_difference_in_changes_between_members_as_percent_of_their_mean_size": 187.5}, "LDA against r²SCAN+rVV10": {"on_each_member's_sign": {"agree": 2, "disagree": 0}, "on_each_pair's_order": {"agree": 1, "disagree": 0}, "mean_difference": -0.65, "mean_absolute_difference_as_percent_of_the_mean_size": 2.8, "mean_absolute_difference_in_changes_between_members_as_percent_of_their_mean_size": 187.5}}}]}